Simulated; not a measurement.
{"formula": "Na2O", "space_group": "Fm-3m", "property": "relaxed structure and ground state", "method": {"name": "PBE0", "program": "dft", "in_general": "The crystal is relaxed with density functional theory in a plane-wave PAW code, using PBE0, a hybrid functional with a quarter of exact exchange, with spin. DFT starts from a learned potential's guess (PET-MAD or PET-OMat) where that lies near the starting structure, and from the starting structure too where the guess goes far. A few collinear magnetic orders are tried wherever a moment survives, and the relaxation keeps the starting symmetry unless such an order lowers it. All this is at 0 K, for perfectly ordered crystals, without zero-point energy, spin–orbit coupling, a Hubbard U or long-range dispersion forces. Here r²SCAN relaxes each crystal first and searches its magnetic orders. PBE0 then relaxes it again on a coarser k-mesh, and its energy is corrected to the usual mesh by the change that r²SCAN shows between the two. In HSE06, where we tested it, that leaves an error of about 2 meV per atom in an insulator, and up to 20 in a metal. Where both functionals give a crystal no moments and a gap of over 0.15 eV, and r²SCAN shows that the coarser mesh displaces its structure, that is corrected in the same way."}, "structure": {"cell": {"a": 5.505}, "sites": [["Na", "8c", 0.25, 0.25, 0.25], ["O", "4a", 0, 0, 0]], "relaxed_in": "PBE0", "starting_structure": "a measured one from the Crystallography Open Database", "before_relaxation": {"space_group": "Fm-3m", "cell": {"a": 5.55}, "sites": [["Na", "8c", 0.25, 0.25, 0.25], ["O", "4a", 0, 0, 0]]}}, "values": {"volume_Å3_per_atom": 13.9, "density_g_per_cm3": 2.47, "formation_energy_eV_per_atom": -1.214, "band_gap_eV": 4.18, "least_direct_gap_eV": 4.18, "magnetic_order": "none"}, "measured": ["Measured at an unlisted temperature: a = 5.550 Å (Zintl et al., Zeitschrift für Elektrochemie und angewandte physikalische Chemie 40, 588, 1934; COD 1010876). Cells that old were often given in kX units, and so may be 0.2% too short. The relaxed volume is 2.4% smaller."], "notes_on_the_results": {"notes": ["Relaxed Na₂O: space group Fm-3m, 3 atoms in the primitive cell, 13.90 Å³ per atom, 2.47 g/cm³", "Neighbours: Na has 4 O at 2.38 Å [NaO₄ tetrahedron]. O has 8 Na at 2.38 Å [ONa₈ cube]. The shortest Na–Na distance is 2.75 Å.", "Formation energy: −1.214 eV per atom, from bcc Na (space group Im-3m) and O₂ molecules.", "Magnetism: no moments.", "r²SCAN had relaxed the crystal to 13.85 Å³ per atom.", "Band gap (PBE0): 4.18 eV, direct, at Γ. On this structure r²SCAN's gap is 2.60 eV, and direct."]}, "run_times": {"this_calculation": ["r²SCAN single point, 4 runs (3 atoms): from 3 s (5×5×5 k-mesh) to 5 s (6×6×6 k-mesh, spin-polarised) on 4 vCPUs (AMD EPYC), summing to 16 s.", "r²SCAN relaxation (3 atoms, 6×6×6 k-mesh, 4 steps): 4 s on 4 vCPUs (AMD EPYC).", "PBE0 relaxation (3 atoms, 5×5×5 k-mesh, 4 steps): 5 s on 16 vCPUs (AMD EPYC).", "r²SCAN single point with band energies, 2 runs (3 atoms, 6×6×6 k-mesh): 3 s (bands at 9 k-points) and 5 s (bands at 69 k-points) on 4 vCPUs.", "PBE0 single point with band energies (3 atoms, 6×6×6 k-mesh, bands at 1 k-point): 7 s on 16 vCPUs (Intel Xeon).", "Together these used 5.1 vCPU-minutes."]}}